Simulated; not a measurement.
{"formula": "C10H22N4O8", "space_group": "P1", "property": "spin–orbit splittings at the band edges", "method": {"name": "r²SCAN with spin–orbit coupling", "program": "dft", "known_error": "In our tests on 11 semiconductors with no atom heavier than tellurium, r²SCAN's split-off energies were typically 5% under the measured ones (in Carrier and Wei, arXiv:cond-mat/0403409), while its gaps are usually too narrow, and its spin splittings have had only one test against measurement (Sakano et al., arXiv:1205.3005)."}, "notes": ["The bands, and so the gap, were made self-consistent with spin–orbit coupling, with no atom moved.", "Coordinates of k are in the reciprocal axes of the conventional cell.", "The remaining notes are on the crystal's structure and ground state.", "In a crystal of molecules, the gap in r²SCAN+rVV10 was typically 35 to 45% narrower than by G₀W₀ in our tests."], "caution": "The crystal's structure or ground state is in some doubt; see the notes after the results.", "structure": {"cell": {"a": 5.305, "b": 7.574, "c": 9.643, "alpha": 109.77, "beta": 96.41, "gamma": 100.54}, "sites": [["C", "1a", 0, 0, 0], ["C", "1a", 0.0155, 0.0322, 0.1654], ["C", "1a", 0.0333, 0.5385, 0.1334], ["C", "1a", 0.2816, 0.6407, 0.1778], ["C", "1a", 0.348, 0.1451, 0.3921], ["C", "1a", 0.4671, 0.6982, 0.3209], ["C", "1a", 0.6225, -0.0192, 0.7145], ["C", "1a", 0.6829, 0.807, 0.7457], ["C", "1a", 0.7465, 0.8513, 0.914], ["C", "1a", 0.8591, 0.4504, 0.2151], ["H", "1a", 0.0094, 0.1355, 0.981], ["H", "1a", 0.0054, 0.9755, 0.4043], ["H", "1a", 0.0628, 0.858, 0.6981], ["H", "1a", 0.1682, 0.9465, 0.9619], ["H", "1a", 0.2056, 0.5572, 0.3957], ["H", "1a", 0.2176, 0.4615, 0.8144], ["H", "1a", 0.2541, 0.0554, 0.5597], ["H", "1a", 0.3981, 0.2213, 0.2133], ["H", "1a", 0.3701, 0.6922, 0.0982], ["H", "1a", 0.4405, 0.2542, 0.8087], ["H", "1a", 0.5195, 0.3911, 0.9725], ["H", "1a", 0.5123, 0.6863, 0.6965], ["H", "1a", 0.5819, 0.9013, 0.9605], ["H", "1a", 0.6638, 0.2063, 0.5523], ["H", "1a", 0.7107, 0.3135, 0.4202], ["H", "1a", 0.7495, 0.7153, 0.9296], ["H", "1a", 0.8387, 0.6945, 0.5562], ["H", "1a", 0.8635, 0.104, 0.2085], ["H", "1a", 0.9258, 0.3622, 0.7568], ["H", "1a", 0.9565, 0.6362, 0.7014], ["H", "1a", 0.9729, 0.8915, 0.1763], ["H", "1a", 0.9411, 0.5136, 0.0199], ["O", "1a", 0.0487, 0.4847, 0.7787], ["O", "1a", 0.4028, 0.634, 0.4253], ["O", "1a", 0.3962, 0.008, 0.7286], ["O", "1a", 0.4797, 0.3924, 0.8713], ["O", "1a", 0.6335, 0.3592, 0.1441], ["O", "1a", 0.6832, 0.8025, 0.338], ["O", "1a", 0.7986, 0.087, 0.6836], ["O", "1a", 0.9404, 0.4674, 0.3496], ["N", "1a", 0.1914, 0.0485, 0.454], ["N", "1a", 0.2716, 0.1403, 0.2542], ["N", "1a", 0.585, 0.2489, 0.471], ["N", "1a", 0.8994, 0.7453, 0.6702]], "relaxed_in": "r²SCAN+rVV10", "starting_structure": "a measured one from the Crystallography Open Database"}, "values": {"r²SCAN_gap_without_the_coupling_eV": 3.05, "r²SCAN_gap_with_the_coupling_eV": 3.05, "valence_top_at": "near k = (0.21, 0.25, −0.21)", "conduction_bottom_at": "zone-boundary point k = (0.5, 0, 0)", "valence_spin_splitting_meV": 1, "conduction_spin_splitting_meV": 0, "conduction_spin_splitting_coefficient_α_eV_Å": "under 0.05"}, "ground_state": {"method": "r²SCAN+rVV10", "program": "dft", "energy_above_hull_meV_per_atom": 110, "magnetic_order": "none"}, "notes_on_the_results": {"notes": ["Without the coupling, neither edge is a threefold level that lies clear of the other bands, so no split-off energy is given.", "Spins at the valence edge: the band's two branches lie within 1 meV of each other. The edge is a valley away from the k-points at which time reversal makes them meet, so it has no linear coefficient.", "Spins at the conduction edge: the band's two branches lie within 1 meV of each other. Near the zone-boundary point k = (0.5, 0, 0) they have no splitting that is linear in k, or one with a coefficient under 0.05 eV Å.", "The remaining notes are on the crystal's structure and ground state.", "The crystal's relaxation moved far from the starting structure.", "Its volume ends 8% smaller than in the measured structure from which it began. The calculation leaves out thermal and zero-point expansion."]}, "run_times": {"this_property": ["r²SCAN single point, 2 runs (44 atoms): 8 s (30 k-points) and 25 s (140 k-points) on 16 vCPUs (AMD EPYC).", "r²SCAN single point with band energies, 2 runs (44 atoms, 30 k-points): 14 s (bands at 38 k-points) and 25 s (bands at 114 k-points) on 16 vCPUs (AMD EPYC).", "r²SCAN+SOC single point with band energies (44 atoms, 30 k-points, with a search for the band edges over many further k-points): 76 s on 16 vCPUs (AMD EPYC).", "Together these used 39 vCPU-minutes."]}}